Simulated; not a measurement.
{"formula": "La2Fe2Al", "space_group": "P4/mbm", "property": "electric field gradients and quadrupole couplings", "method": {"name": "r²SCAN", "program": "dft", "known_error": "In our tests on 74 crystals, none a known magnet or with a U, 83 quadrupole couplings lay typically 10% from the measured ones, but small ones can be far off, and in four salts with nearly degenerate d orbitals Fe's Mössbauer splittings were mostly 1.6 to 3 times too large."}, "notes": ["The gradients are for atoms at rest. Vzz is the tensor's principal value of largest size. A coupling is the size of eQVzz/h, for the isotope's tabulated quadrupole moment Q (Stone, IAEA, INDC(NDS)-0833, 2021).", "The gradients are those of the magnetic state, whose order, uneven filling of the orbitals or slight distortion can give a site a gradient or an asymmetry that the structure's symmetry forbids. Where it makes a site's atoms differ, the largest is given. An NQR line leaves out the hyperfine field of that order, which would split it.", "The remaining notes are on the crystal's structure and ground state.", "r²SCAN puts the magnetic metals Cr, Fe and Co too low in energy beside many of their compounds, so one that has been made can seem unstable, most of all where that element is among its competing phases.", "r²SCAN can give a metal moments that are too large, or that the real one lacks, and can choose the wrong order."], "caution": "Some of these results are doubtful; see the notes after them.", "values": {"sites": {"La": {"Vzz_1e21_V_per_m2": 10.7, "asymmetry": 0.76, "isotope": "139La", "quadrupole_coupling_size_MHz": 53.1, "highest_NQR_line_MHz": 10.7}, "Fe": {"Vzz_1e21_V_per_m2": 2.26, "asymmetry": 0.69}, "Al": {"Vzz_1e21_V_per_m2": 1.22, "asymmetry": 0.0, "Vzz_axis": "along c", "isotope": "27Al", "quadrupole_coupling_size_MHz": 4.32, "highest_NQR_line_MHz": 1.3}}}, "structure": {"cell": {"a": 7.092, "c": 4.457}, "sites": [["La", "4g", 0.1857, 0.6857, 0], ["Fe", "4h", 0.383, 0.883, 0.5], ["Al", "2b", 0, 0, 0.5]], "relaxed_in": "r²SCAN", "starting_structure": "a guess, made by putting other elements into a known structure and scaling its cell"}, "ground_state": {"method": "r²SCAN", "program": "dft", "energy_above_hull_meV_per_atom": 235, "magnetic_order": "ferromagnetic", "kind_of_order_is_decided_in_this_method": false}, "notes_on_the_results": {"notes": ["By Löwdin's projections, Al's p orbital along the axis of Vzz holds 0.74 electrons, and the two across it 0.87 each on average. These counts move charge from anions to cations, so they compare only between sites with like neighbours, and to about 0.03 electron. In our tests an imbalance of under 0.2 electron followed the gradient poorly.", "At La and Fe, a coarser mesh of k-points may change the gradient by up to a quarter, or by 0.04 × 10²¹ V/m² where it is small.", "The remaining notes are on the crystal's structure and ground state.", "The crystal's relaxation moved far from the starting structure.", "The magnetic order is undecided, since the lowest states are too close to rank with confidence."]}, "run_times": {"this_property": ["r²SCAN single point with electric field gradients, 2 runs (10 atoms, spin-polarised): 52 s (882 k-points) and 81 s (1,664 k-points) on 16 vCPUs (Intel Xeon).", "r²SCAN single point (10 atoms, 384 k-points, spin-polarised): 16 s on 16 vCPUs (AMD EPYC).", "Together these used 40 vCPU-minutes."]}}